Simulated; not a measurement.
{"formula": "Hf2AlGe", "space_group": "P2_1/m", "property": "electric field gradients and quadrupole couplings", "method": {"name": "r²SCAN", "program": "dft", "known_error": "In our tests on 74 crystals, 83 quadrupole couplings of various elements lay typically 10% from the measured ones, and within 25% four times in five, though small ones can be far off."}, "notes": ["The gradients are for atoms at rest. Vzz is the tensor's principal value of largest size. A coupling is the size of eQVzz/h, for the isotope's tabulated quadrupole moment Q (Stone, IAEA, INDC(NDS)-0833, 2021). A site's number counts its element's sites in the structure's order.", "Spin–orbit coupling is left out, which can move the gradients at and beside Hf. In our tests it moved some heavy elements' by next to nothing, and Bi's in Bi₂Se₃ by over half."], "caution": "Some of these results are doubtful; see the notes after them.", "values": {"sites": {"Hf1": {"Vzz_1e21_V_per_m2": -6.61, "asymmetry": 0.38, "isotope": "177Hf", "quadrupole_coupling_size_MHz": 538, "highest_NQR_line_MHz": 114}, "Hf2": {"Vzz_1e21_V_per_m2": 3.69, "asymmetry": 0.35, "isotope": "177Hf", "quadrupole_coupling_size_MHz": 301, "highest_NQR_line_MHz": 63.6}, "Al": {"Vzz_1e21_V_per_m2": -1.52, "asymmetry": 0.85, "Vzz_axis": "at 88° to its shortest bond (to Ge)", "isotope": "27Al", "quadrupole_coupling_size_MHz": 5.4, "highest_NQR_line_MHz": 1.46}, "Ge": {"Vzz_1e21_V_per_m2": 1.81, "asymmetry": 0.18, "isotope": "73Ge", "quadrupole_coupling_size_MHz": 8.59, "highest_NQR_line_MHz": 1.43}}}, "structure": {"cell": {"a": 5.403, "b": 3.802, "c": 7.675, "beta": 110.35}, "sites": [["Hf", "2e", 0.2112, 0.25, 0.4242], ["Hf", "2e", 0.7236, 0.25, 0.9302], ["Al", "2e", 0.6237, 0.25, 0.2899], ["Ge", "2e", 0.1321, 0.25, 0.7927]], "relaxed_in": "r²SCAN", "starting_structure": "a calculated one from the Alexandria database"}, "ground_state": {"method": "r²SCAN", "program": "dft", "energy_above_hull_meV_per_atom": 53, "magnetic_order": "none"}, "notes_on_the_results": {"notes": ["By Löwdin's projections, Al's p orbital along the axis of Vzz holds 0.91 electrons, and the two across it 0.77 each on average. These counts move charge from anions to cations, so they compare only between sites with like neighbours, and to about 0.03 electron. In our tests an imbalance of under 0.2 electron followed the gradient poorly.", "At Hf1, Hf2 and Ge, a coarser mesh of k-points may change the gradient by up to a quarter, or by 0.04 × 10²¹ V/m² where it is small.", "Where the asymmetry is near 1, Vzz's sign and axis say little."]}, "run_times": {"this_property": ["r²SCAN single point with electric field gradients, 2 runs (8 atoms): 30 s (1,296 k-points) and 53 s (2,736 k-points) on 16 vCPUs (AMD EPYC).", "r²SCAN single point (8 atoms, 630 k-points): 22 s on 16 vCPUs (AMD EPYC).", "Together these used 28 vCPU-minutes."]}}